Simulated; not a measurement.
{"formula": "PdPb2", "space_group": "I4/mcm", "property": "relaxed structure and ground state", "method": {"name": "AM05", "program": "VASP 6.6.1", "in_general": "The crystal is relaxed with density functional theory in VASP, a plane-wave PAW code, using AM05, a GGA functional, with spin. DFT starts from a learned potential's guess (PET-MAD or PET-OMat) where that lies near the starting structure, and from the starting structure too where the guess goes far. A few collinear magnetic orders are tried wherever a moment survives, and the relaxation keeps the starting symmetry unless such an order lowers it. All this is at 0 K, for perfectly ordered crystals, without zero-point energy, spin–orbit coupling, a Hubbard U or long-range dispersion forces. VASP gives the energies, forces and stresses, and our own optimiser moves the atoms and the cell, with the stress corrected for the finite cutoff."}, "values": {"volume_Å3_per_atom": 22.95, "density_g_per_cm3": 12.56, "formation_energy_eV_per_atom": -0.2, "band_gap_eV": 0.0, "magnetic_order": "none"}, "structure": {"cell": {"a": 6.888, "c": 5.804}, "sites": [["Pd", "4a", 0, 0, 0.25], ["Pb", "8h", 0.1629, 0.6629, 0]], "relaxed_in": "AM05", "starting_structure": "a measured one from the Crystallography Open Database", "before_relaxation": {"space_group": "I4/mcm", "cell": {"a": 6.865, "c": 5.844}, "sites": [["Pd", "4a", 0, 0, 0.25], ["Pb", "8h", 0.1636, 0.6636, 0]]}}, "measured": ["Measured at an unlisted temperature: a = 6.865 Å and c = 5.844 Å (Havinga et al., Journal of the Less-Common Metals 27, 169, 1972; COD 1524520). The relaxed volume is the same. In the measured cell, the relaxed fractional coordinates put every atom within 0.01 Å of its measured place."], "notes_on_the_results": {"notes": ["Relaxed PdPb₂: space group I4/mcm, 6 atoms in the primitive cell, 22.95 Å³ per atom, 12.56 g/cm³", "Neighbours: Pd has 2 Pd at 2.90 Å and 8 Pb at 2.96 Å. Pb has 4 Pd at 2.96 Å and 11 Pb at 3.17 to 3.67 Å.", "Formation energy: −0.200 eV per atom, from fcc Pd (space group Fm-3m) and fcc Pb (space group Fm-3m).", "Magnetism: no moments. No lower state came from starting with parallel spins.", "Band gap (AM05): none, so it is a metal. The density of states at the Fermi level, averaged over about 0.1 eV, is 0.49 per eV per atom."]}, "run_times": {"this_calculation": ["VASP, AM05 single point, 4 runs (6 atoms): from 27 s (32 k-points, spin-polarised, light settings) to 44 s (192 k-points, spin-polarised, light settings) on 16 vCPUs, summing to 2.5 min.", "The learned potential PET-OMat, finite-difference Hessian to precondition DFT's relaxation, 2 runs (6 atoms): 9 to 11 s each on 4 vCPUs (Intel Xeon).", "VASP, AM05 relaxation, 2 runs (6 atoms, 4 steps): 2.3 min (144 k-points) and 3.2 min (7×7×7 k-mesh) on 16 vCPUs (AMD EPYC).", "VASP, AM05 single point with band energies (6 atoms, 7×7×7 k-mesh, bands at 84 k-points): 2.1 min on 16 vCPUs (AMD EPYC).", "Together these used 2.7 vCPU-hours."]}}